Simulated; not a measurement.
{"formula": "VIrGa", "space_group": "P-62m", "property": "magnetic ordering temperature, exchange couplings and magnons", "method": {"name": "r²SCAN linear response, with a classical Monte Carlo", "program": "The DFT code and UppASD 6.0.2"}, "notes": ["The spins are turned slightly, with all the electrons free to relax, and the energy is mapped on E = −Σ J e·e over pairs of unit vectors, so a positive J favours parallel spins.", "The response is on a k-mesh of 384 points, with 192 empty bands and a smearing of 0.1 eV.", "The model leaves out anisotropy, which can hold a collinear order against a small gain.", "The Curie–Weiss temperature is much rougher than an ordering temperature, and can have the wrong sign where couplings compete.", "A coupling's neighbours are the number of such pairs that an atom of its first site has, on average.", "The values leave out spin–orbit coupling."], "caution": "Some of these results are doubtful; see the notes after them.", "values": {"neel_temperature_K": null, "mean_field_temperature_K": null, "curie_weiss_temperature_K": -363, "model_keeps_the_order": false, "magnon_bandwidth_meV": null, "mean_spins_with_what_they_induce_μB": {"V": 0.64}, "chief_couplings": [{"pair": "V–V", "distance_Å": 2.81, "neighbours": 2, "spins": "opposed", "J_meV": -21.2}, {"pair": "V–V", "distance_Å": 3.98, "neighbours": 4, "spins": "67% opposed", "J_meV": -2.3}, {"pair": "V–V", "distance_Å": 4.56, "neighbours": 2, "spins": "67% opposed", "J_meV": -7.1}, {"pair": "V–V", "distance_Å": 4.87, "neighbours": 8, "spins": "33% opposed", "J_meV": -1.0}, {"pair": "V–V", "distance_Å": 5.36, "neighbours": 4, "spins": "33% opposed", "J_meV": -2.4}, {"pair": "V–V", "distance_Å": 5.63, "neighbours": 0.667, "spins": "parallel", "J_meV": 2.7}, {"pair": "V–V", "distance_Å": 5.63, "neighbours": 1.33, "spins": "parallel", "J_meV": 1.8}, {"pair": "V–V", "distance_Å": 7.93, "neighbours": 2, "spins": "parallel", "J_meV": 1.4}]}, "structure": {"cell": {"a": 7.208, "c": 2.814}, "sites": [["V", "3f", 0.365, 0, 0], ["Ir", "1a", 0, 0, 0], ["Ir", "2d", "1/3", "2/3", 0.5], ["Ga", "3g", 0.7015, 0, 0.5]], "relaxed_in": "r²SCAN", "starting_structure": "a calculated one from the Open Quantum Materials Database"}, "ground_state": {"method": "r²SCAN", "program": "dft", "energy_above_hull_meV_per_atom": 2, "magnetic_order": "antiferromagnetic"}, "notes_on_the_results": {"notes": ["With all its spins parallel, the crystal lies 22 meV per spin above this order in r²SCAN, which is far less than in the model. So its spins don't follow the model, and none of these values can be relied on.", "In this calculation it is a metal.", "All of one atom's couplings add up to: V +51.3 meV. In such a sum each counts as positive where it favours this order. The model fades them out between 7 and 14 Å, and each sum is of the faded ones, though the chief couplings are given whole. Pairs that the crystal's symmetry relates have different couplings in this order, which no Heisenberg model on a rigid lattice would give. The couplings are therefore averaged, and then add up to: V +49.0 meV. In the model, parallel spins lie 71 meV per spin above this order, with the structure held.", "Cooled in UppASD, the model ends in a spiral or canted state, 1.8 meV per spin below this order. That gain is 6.8% of the cooled state's energy. In that state the V–V pairs at 4.56 Å that are parallel in this order have a mean cosine of −0.46, and the V–V pairs at 4.56 Å that are opposed in this order have a mean cosine of −0.45. That is for the averaged couplings. With those that were calculated, a small turn lowers this order's energy.", "In a classical Monte Carlo (UppASD) the cooled state orders at 69 K, against 205 K in mean field. Since that state isn't the collinear order that was calculated, neither of its temperatures is given as a value. Couplings from small turns may not hold so far from the calculated order, so they suggest only that turning some spins would lower it. Moments this small change their size as they turn, which the model leaves out, so the temperatures may be wrong by a factor of two or more.", "The remaining notes are on the crystal's structure and ground state.", "Only some starts reach its moments, and DFT often gives such a metal moments that the real one lacks, so this one's may not be real."]}, "run_times": {"this_property": ["r²SCAN single point (18 atoms, 72 k-points, spin-polarised, light settings): 35 s on 4 vCPUs (AMD EPYC).", "r²SCAN single point with exchange couplings (18 atoms, 384 k-points, spin-polarised): 1.8 h on 16 vCPUs (AMD EPYC).", "UppASD, classical Heisenberg Monte Carlo temperature scan with the model's ground state (6 spins and 804 couplings per cell, supercells of some thousands of spins): 81 s on 16 vCPUs (AMD EPYC).", "Together these used 29 vCPU-hours."]}}